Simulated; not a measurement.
{"material": "amorphous Zn₃₅In₃₃Ga₃₂ oxide", "nominal_atomic_percent": {"Ga": 13.76, "In": 14.19, "O": 56.99, "Zn": 15.05}, "how_its_cells_were_made": "The learned potential PET-MAD-S 1.6 cooled 6 melts of about 100 atoms (starting temperature 2900 to 3600 K) at 64 to 220 K/ps, with its pressure corrected to DFT's, to 45% of their starting temperature, and then to 300 K in a few ps. VASP, in r²SCAN+rVV10 without spin, then relaxed each glass's atoms and volume at 0 K. Springs kept the hot anions from pairing. So fast a quench leaves more disorder than a real glass has, and the composition may really crystallise or unmix.", "cell": "Number 6 of 6. One cell's values scatter about the glass's.", "atoms_in_the_cell": {"Ga": 14, "In": 14, "O": 57, "Zn": 15}, "structure": {"method": "A learned potential's quench, last relaxed in r²SCAN+rVV10 by our DFT code.", "cubic_cell_side_angstrom": 11.01, "positions_angstrom": {"Ga": [[7.95, 5.34, 8.73], [9.97, 3.4, 0.72], [2.42, 10.38, 2.39], [8.98, 1.36, 5.84], [3.42, 8.77, 6.92], [9.0, 6.31, 0.62], [4.19, 0.94, 8.21], [7.15, 3.82, 1.87], [5.14, 5.61, 6.41], [7.0, 0.05, 3.62], [3.87, 0.75, 5.0], [4.67, 8.81, 4.47], [10.98, 5.26, 9.13], [6.78, 9.14, 0.98]], "In": [[1.75, 2.53, 2.76], [6.8, 6.92, 3.33], [2.59, 9.99, 10.07], [3.66, 7.6, 1.45], [1.12, 8.01, 4.37], [1.92, 2.66, 10.15], [10.09, 9.0, 1.83], [3.02, 6.15, 9.1], [5.66, 8.64, 9.17], [10.13, 5.94, 5.8], [5.14, 3.73, 8.93], [10.62, 0.26, 10.38], [8.39, 10.13, 8.61], [1.05, 0.29, 7.27]], "O": [[7.17, 9.69, 10.25], [3.93, 2.13, 9.69], [0.76, 9.65, 0.1], [10.66, 7.1, 1.09], [1.97, 9.46, 7.8], [8.65, 0.97, 9.65], [8.05, 7.94, 1.73], [8.66, 0.75, 4.1], [5.44, 8.02, 0.2], [0.06, 7.66, 6.2], [5.73, 1.89, 7.86], [10.58, 9.26, 3.77], [2.83, 7.84, 10.52], [5.42, 2.9, 1.54], [4.67, 9.9, 6.15], [6.08, 5.46, 1.89], [9.62, 5.4, 7.9], [3.06, 1.02, 6.7], [6.68, 9.4, 4.4], [1.6, 4.44, 9.19], [7.81, 6.5, 10.21], [2.85, 5.73, 1.75], [3.37, 10.86, 0.86], [10.8, 0.94, 5.82], [2.99, 8.07, 5.26], [6.7, 5.86, 7.5], [7.99, 0.18, 6.88], [3.39, 2.33, 4.01], [5.73, 1.08, 4.7], [8.69, 5.09, 1.96], [0.22, 3.82, 2.14], [1.54, 0.76, 9.24], [4.38, 10.33, 9.03], [7.18, 3.8, 9.38], [1.09, 0.59, 2.84], [3.61, 10.39, 3.81], [6.66, 10.83, 1.8], [10.44, 10.04, 8.48], [3.95, 4.88, 7.61], [8.08, 2.78, 6.6], [2.02, 8.57, 2.41], [10.0, 4.92, 10.64], [8.31, 2.68, 0.95], [5.13, 8.12, 2.79], [4.24, 7.57, 8.04], [8.16, 6.37, 4.89], [5.64, 4.13, 5.43], [5.51, 7.06, 5.27], [4.53, 5.18, 10.37], [0.03, 2.22, 10.89], [2.79, 2.85, 1.02], [0.3, 6.15, 3.85], [9.78, 4.06, 5.1], [9.44, 10.72, 1.02], [7.14, 8.72, 7.64], [0.81, 6.91, 9.04], [7.18, 3.26, 3.58]], "Zn": [[6.59, 10.1, 6.23], [0.27, 8.39, 7.9], [4.33, 1.51, 0.78], [0.9, 7.75, 10.8], [6.21, 2.38, 6.08], [7.76, 4.26, 5.13], [9.91, 4.67, 3.35], [1.02, 5.76, 2.11], [10.54, 0.15, 3.92], [7.79, 2.18, 8.47], [7.92, 0.83, 0.57], [5.22, 3.01, 3.68], [7.24, 7.36, 6.3], [6.09, 6.15, 0.05], [4.12, 4.39, 1.2]]}}, "density": {"method": "The volume that VASP's r²SCAN+rVV10 gave after the learned potential's quench.", "known_error": "It was 4% from the measured density (root mean square) in 45 oxide glasses and dense films.", "g_per_cm3": 5.57}, "thermal_conductivity": {"method": "Calculated by the harmonic theory of Allen and Feldman, in r²SCAN+rVV10 without spin, by our plane-wave PAW DFT code. That relaxed the cell's atoms again at its volume, to 0.003 eV/Å, and found its force constants by perturbation theory, at 500 eV and Γ. They were interpolated to 4×4×4 wavevectors, with the long-ranged forces of the Born charges. A mode's diffusivity sums its couplings to the others by the heat flux, and we gave that sum's delta function a Gaussian's standard deviation of 0.97 meV, which is four spacings of the lower half of the modes. The modes have Bose–Einstein statistics, and the structure is frozen at every temperature. Anharmonicity, the long free paths of sound waves, any electrons' heat and a film's interfaces are left out.", "known_error": "It usually reads low, and it failed its check on films. For about 55 bulk oxide glasses at room temperature, it gave a median 0.8 of the measured value, and 0.65 to 1.1 for eight in ten. About a quarter of those were measured as diffusivities, which we multiplied by our own heat capacities. For 19 oxide and nitride films the median was 0.8 too, but that range was 0.5 to 1.6, and it predicted the changes between one laboratory's films no better than assuming none. In–Zn and In–Ga–Zn oxides read 0.45 to 0.75, and no oxide of Hf or Zr could be checked. Other temperatures are nearly unchecked, and the cold values can be much lower still, as Si₃N₄'s was at 100 K.", "at_300_k_w_per_m_k": 0.677, "along_x_y_and_z_at_300_k_w_per_m_k": [0.732, 0.641, 0.66], "by_temperature_w_per_m_k": {"100 K": 0.401, "150 K": 0.513, "200 K": 0.588, "250 K": 0.641, "300 K": 0.677, "400 K": 0.722, "500 K": 0.746, "600 K": 0.761}}, "dielectric_response": {"method": "Perturbation theory in r²SCAN+rVV10 by our DFT code, on a shifted 2×2×2 mesh, with the ions' part from the harmonic modes at Γ. One soft mode can dominate that part in a cell.", "known_error": "These weren't themselves checked against measurements. In 356 oxide cells both constants were a median 2% above those of a method in VASP, whose static constant erred by about 25% against measured oxides. That one was 1.6 to 1.8 times too high for five of nine films with much La or Zr, and only 0.4 to 0.6 of the four highest measured constants, those of Nb₂O₅, SrTa₂O₆, LaLuO₃ and a bismuth borate.", "electronic_dielectric_constant": 3.93, "static_dielectric_constant": 14.1, "mean_born_charges_e": {"Ga": 2.9, "In": 3.11, "O": -2.02, "Zn": 2.06}}, "notes_on_the_results": {"remarks": ["1 of the 6 melts showed Bragg peaks at first, and ended amorphous only when cooled again, faster."]}, "run_times": ["r²SCAN+rVV10 relaxation, perturbation theory with a field and Allen–Feldman sums in our DFT code (100 atoms): 671 s on 16 vCPUs (AMD EPYC)."]}